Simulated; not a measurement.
{"formula": "SrZnSi2", "space_group": "Cmcm", "property": "Bader charges", "method": {"name": "r²SCAN, with Bader's analysis of the density", "program": "our DFT code", "known_error": "In our tests on over 100 crystals, our DFT code's and VASP's mean charges of an element differed by 0.01 e in the median, and by about 0.3 e at most, in perchlorates, where our DFT code's match a calculation with all the electrons."}, "notes": ["Sites are numbered by element in the order of the structure's list, and are given only where an element's atoms differ by 0.05 e or more.", "A Bader charge is not an oxidation state: in a salt it's usually smaller, and in an alloy it also counts how the atoms share the space.", "Our own script averages the atoms' charges, and gives any maximum of the density on a bond between two like atoms of a non-metal or metalloid to those atoms.", "Electrons between the atoms, as in an electride, count as an atom's unless the density has a maximum there."], "structure": {"cell": {"a": 4.567, "b": 17.519, "c": 4.114}, "sites": [["Sr", "4c", 0, 0.1029, 0.25], ["Zn", "4c", 0, 0.3258, 0.25], ["Si", "4c", 0, 0.4649, 0.25], ["Si", "4c", 0, 0.7527, 0.25]], "relaxed_in": "r²SCAN", "starting_structure": "a calculated one from the Alexandria database"}, "values": {"mean_charges_e": {"Sr": 1.36, "Zn": -0.07, "Si": -0.64}, "charges_of_unlike_sites_e": {"Si1": -0.79, "Si2": -0.5}, "mean_basin_volumes_Å3": {"Sr": 18.6, "Zn": 16.3, "Si": 23.7}}, "ground_state": {"method": "r²SCAN", "program": "our DFT code", "energy_above_hull_meV_per_atom": 69, "magnetic_order": "none"}, "run_times": {"this_property": ["Our DFT code, r²SCAN single point with Bader charges (8 atoms, 512 k-points): 20 s on 4 vCPUs (AMD EPYC)."]}}